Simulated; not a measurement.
{"formula": "Fe6CoRh5", "space_group": "Immm", "property": "plasma frequency and Fermi velocity", "method": {"name": "r²SCAN", "program": "The DFT code and BoltzTraP2 26.3.1", "known_error": "In our tests on 28 metals, its plasma frequencies missed the measured ones by 13% in the median and were mostly too high, most of all in the magnets Fe and FeSn, at 1.7 and 2.6 times the measured."}, "notes": ["BoltzTraP2 interpolated the bands from 1513 irreducible k-points. The sums over the Fermi surface are at 300 K, without spin–orbit coupling. The plasma frequency is Drude's, unscreened. All electrons are taken to have one mean free path λ, which isn't calculated. Correlations that make electrons heavier are left out.", "These are the figures of the magnetic order that is given, and can change much with that order.", "The remaining notes are on the crystal's structure and ground state.", "r²SCAN puts the magnetic metals Cr, Fe and Co too low in energy beside many of their compounds, so one that has been made can seem unstable, most of all where that element is among its competing phases.", "r²SCAN can give a metal moments that are too large, or that the real one lacks, and can choose the wrong order."], "caution": "The crystal's structure or ground state is in some doubt; see the notes after the results.", "values": {"plasma_frequency_eV": 5.04, "rms_fermi_velocity_1e5_m_per_s": 4.01, "resistivity_times_mean_free_path_1e-16_ohm_m2": 11.3, "lowest_plasma_frequency_eV": 4.91, "highest_plasma_frequency_eV": 5.19, "resistivity_times_mean_free_path_along_best_axis_1e-16_ohm_m2": 10.0, "resistivity_times_mean_free_path_along_worst_axis_1e-16_ohm_m2": 12.0, "spin_polarisation_of_current_percent": 53}, "structure": {"cell": {"a": 4.2, "b": 5.944, "c": 12.595}, "sites": [["Fe", "4g", 0, 0.2416, 0], ["Fe", "8l", 0, 0.2545, 0.3366], ["Co", "2b", 0, 0.5, 0.5], ["Rh", "2c", 0.5, 0.5, 0], ["Rh", "4i", 0, 0, 0.1678], ["Rh", "4j", 0.5, 0, 0.3338]], "relaxed_in": "r²SCAN", "starting_structure": "a calculated one from the Alexandria database"}, "ground_state": {"method": "r²SCAN", "program": "dft", "energy_above_hull_meV_per_atom": 11, "magnetic_order": "ferromagnetic"}, "notes_on_the_results": {"notes": ["The plasma frequency is 5.19 eV along b, 5.01 along c and 4.91 along a, with a root mean square of 5.04.", "The resistivity times λ is 10.0 × 10⁻¹⁶ Ω m² along b, 12.0 along a and 12.0 along c, with a harmonic mean of 11.3.", "The mean plasma frequency is 4.41 eV for the majority spin and 2.44 eV for the minority spin, which add in squares. In these sums the two spins have 0.09 and 0.71 states per eV and atom, with root-mean-square velocities of 10.7 and 2.05 × 10⁵ m/s. With one relaxation time, the current's spin polarisation is 53%, in favour of the majority spin.", "The remaining notes are on the crystal's structure and ground state.", "The ground state leaves out spin–orbit coupling, which is strong on Rh, and can change or remove the moments, and with them the order and any gap."]}, "run_times": {"this_property": ["r²SCAN single point with band energies, 15 runs (12 atoms, 540 k-points, spin-polarised): from 22 s (bands at 303 k-points) to 44 s (bands at 289 k-points) on 16 vCPUs, summing to 8.6 min.", "BoltzTraP2, band interpolation and Boltzmann transport, 4 runs (12 atoms, 18 bands): from 38 s (578 irreducible k-points) to 52 s (93 irreducible k-points) on 4 vCPUs (Intel Xeon), summing to 3.0 min.", "Together these used 2.5 vCPU-hours."]}}